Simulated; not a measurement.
{"formula": "Mg2NiO3", "space_group": "C2/m", "property": "Bader charges", "method": {"name": "r²SCAN+U (U = 2.4 eV on Ni), with Bader's analysis of the density", "program": "our DFT code", "known_error": "In our tests on over 100 crystals, our DFT code's and VASP's mean charges of an element differed by 0.01 e in the median, and by about 0.3 e at most, in perchlorates, where our DFT code's match a calculation with all the electrons."}, "notes": ["A Bader charge is not an oxidation state: in a salt it's usually smaller, and in an alloy it also counts how the atoms share the space.", "Our own script averages the atoms' charges, and gives any maximum of the density on a bond between two like atoms of a non-metal or metalloid to those atoms.", "The remaining notes are on the crystal's structure and ground state.", "In our tests on oxides of divalent Mn or Ni, the gap in r²SCAN with a U was mostly too narrow, by up to 1.8 eV.", "r²SCAN+U can choose the wrong magnetic order, or give one to a crystal that really has none."], "structure": {"cell": {"a": 5.144, "b": 8.91, "c": 5.127, "beta": 109.53}, "sites": [["Mg", "2a", 0, 0, 0], ["Mg", "2d", 0, 0.5, 0.5], ["Mg", "4g", 0, 0.3317, 0], ["Ni", "4h", 0, 0.1664, 0.5], ["O", "4i", 0.2524, 0, 0.7525], ["O", "8j", 0.25, 0.3341, 0.7524]], "relaxed_in": "r²SCAN+U (U = 2.4 eV on Ni)", "starting_structure": "a calculated one from the Alexandria database"}, "values": {"mean_charges_e": {"Mg": 1.75, "Ni": 1.26, "O": -1.59}, "mean_basin_volumes_Å3": {"Mg": 4.4, "Ni": 8.6, "O": 12.6}}, "ground_state": {"method": "r²SCAN+U", "program": "our DFT code", "energy_above_hull_meV_per_atom": 7, "magnetic_order": "antiferromagnetic"}, "run_times": {"this_property": ["Our DFT code, r²SCAN+U single point with Bader charges (24 atoms, 196 k-points, spin-polarised): 31 s on 16 vCPUs (AMD EPYC)."]}}